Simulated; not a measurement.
{"formula": "Sc2Zn3", "space_group": "Cmcm", "property": "magnetic ground state among collinear orders", "method": {"name": "r²SCAN", "program": "dft", "known_error": "On metals with no moment on V to Ni or in an f shell in our tests, it told rightly whether a magnet has a net moment or is an antiferromagnet in 4 of 7, gave moments to 7 of 18 that have no magnetic order, and made weak magnets' moments several times too large. Its competing phases and elements may have used any of our builds. Put on one zero, their energies agreed within 0.13 meV per atom in nine of ten, but about one magnetic run in fifty ended in another state."}, "notes": ["The moments are spins alone, and a site's is that within a sphere whose radius is about 0.4 of its atom's shortest bond.", "A label such as Sc2 counts that element's sites, in the structure's order."], "caution": "Some of these results are doubtful; see the notes after them.", "structure": {"cell": {"a": 3.254, "b": 25.725, "c": 4.284}, "sites": [["Sc", "4c", 0, 0.0739, 0.25], ["Sc", "4c", 0, 0.7879, 0.25], ["Zn", "4c", 0, 0.3802, 0.25], ["Zn", "4c", 0, 0.4764, 0.25], ["Zn", "4c", 0, 0.6729, 0.25]], "relaxed_in": "r²SCAN", "starting_structure": "a calculated one from the Alexandria database"}, "values": {"magnetic_order": "antiferromagnetic", "kind_of_order_is_decided_in_this_method": false, "net_moment_μB_per_formula_unit": 0.0, "site_moments_μB": {"Sc2": [0.24, -0.24]}, "list_of_orders": [{"order": "the ground state's order (spins opposed in all of the Sc2–Sc2 pairs at 11.10 Å)", "energy_meV_per_magnetic_atom": -0.9}, {"order": "parallel spins", "energy_meV_per_magnetic_atom": 0}, {"order": "no moments", "energy_meV_per_magnetic_atom": 12.7}]}, "ground_state": {"method": "r²SCAN", "program": "dft", "energy_above_hull_meV_per_atom": 34}, "notes_on_the_results": {"notes": ["By their coarse meshes of k-points, the list's energies can be several meV off.", "The magnetic order is undecided, since the lowest states are too close to rank with confidence. One of them has a net moment of 0.5 μB per formula unit, and the values are for another. Spins are parallel out to 11.01 Å, and opposed in all of the Sc2–Sc2 pairs at 11.12 Å and in all at 11.59 Å. The spins form (010) layers 1.9 to 10.9 Å apart, two up and two down. DFT often gives a metal weak moments that the real one lacks, so this one's may not be real.", "This is the lowest state found from ten collinear starts. The list's distances and energies, per magnetic atom, are from rougher runs with fewer k-points, on the structure relaxed from parallel spins. With the two compared states relaxed and with the full k-points, this state lies 2.4 meV per magnetic atom below parallel spins. The atoms that count as magnetic here are half of the Sc."]}}